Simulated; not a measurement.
{"formula": "NaSrP3O9", "space_group": "P-1", "property": "electronic permittivity and Born charges", "method": {"name": "HSE06 perturbation theory, with the ions held, on the structure from r²SCAN", "program": "dft", "known_error": "In our tests of HSE06 on 19 crystals without moments, the electronic permittivity was typically 2% from the measured one, and at worst 35% too low."}, "notes": ["The indices and the reflectance, at normal incidence, hold well below the gap and above the vibrations, and the polarisability is by Clausius and Mossotti's relation. A single permittivity is a mean over directions, and the single index and the reflectance follow from the mean electronic permittivity. The principal indices are listed lowest first, and the birefringence is their spread.", "Tensors have x along a and y in the plane of a and b, and a Born tensor is that of the atom at its site's listed position, with a row for each direction of the field. An element's sites are numbered in the structure's order.", "The structure's stability wasn't tested in HSE06.", "The remaining notes are on the crystal's structure and ground state.", "The gap in r²SCAN is typically 20 to 30% too narrow, by our tests."], "values": {"electronic_permittivity": 2.41, "refractive_index": 1.55, "principal_refractive_indices": [1.538, 1.55, 1.566], "birefringence": 0.028, "reflectance_below_the_gap": 0.047, "electronic_polarisability_Å3_per_formula_unit": 14.0, "electronic_permittivity_tensor": [[2.45, 0.01, 0.02], [0.01, 2.39, 0.02], [0.02, 0.02, 2.38]], "born_charges_e": [{"site": "Na", "mean": 1.16, "tensor": [[1.15, -0.02, -0.02], [-0.02, 1.18, -0.05], [-0.05, -0.02, 1.16]]}, {"site": "Sr", "mean": 2.55, "tensor": [[2.36, 0.03, 0.08], [0.01, 2.76, -0.11], [0.15, -0.14, 2.53]]}, {"site": "P1", "mean": 3.55, "tensor": [[4.25, -0.05, -0.01], [0.07, 3.27, 0.47], [0.19, -0.01, 3.13]]}, {"site": "P2", "mean": 3.4, "tensor": [[3.46, 0.4, 0.14], [0.03, 3.26, -0.03], [-0.13, 0.58, 3.49]]}, {"site": "P3", "mean": 3.47, "tensor": [[4.07, -0.29, 0.02], [-0.03, 3.17, 0.16], [-0.08, 0.1, 3.17]]}, {"site": "O1", "mean": -1.81, "tensor": [[-3.52, 0.6, 0.05], [0.48, -0.97, 0.04], [0.03, 0.06, -0.93]]}, {"site": "O2", "mean": -1.47, "tensor": [[-1.4, -0.09, 0.23], [-0.06, -1.32, 0.22], [0.18, 0.42, -1.68]]}, {"site": "O3", "mean": -1.48, "tensor": [[-1.36, 0.28, 0.06], [0.24, -2.06, -0.2], [0.04, -0.19, -1.03]]}, {"site": "O4", "mean": -1.71, "tensor": [[-1.85, -0.97, -0.91], [-0.75, -1.62, -0.61], [-0.71, -0.63, -1.66]]}, {"site": "O5", "mean": -1.5, "tensor": [[-1.2, -0.01, -0.1], [0.03, -1.06, -0.12], [-0.12, -0.13, -2.24]]}, {"site": "O6", "mean": -1.44, "tensor": [[-1.2, -0.05, -0.01], [-0.03, -1.73, 0.59], [0.06, 0.3, -1.4]]}, {"site": "O7", "mean": -1.53, "tensor": [[-1.24, 0.05, -0.06], [-0.01, -1.83, 0.29], [-0.04, 0.3, -1.52]]}, {"site": "O8", "mean": -1.54, "tensor": [[-1.44, -0.41, -0.19], [-0.44, -1.92, -0.26], [-0.21, -0.22, -1.27]]}, {"site": "O9", "mean": -1.65, "tensor": [[-2.07, 0.53, 0.75], [0.49, -1.14, -0.41], [0.69, -0.43, -1.74]]}]}, "structure": {"cell": {"a": 6.826, "b": 7.158, "c": 7.733, "alpha": 83.95, "beta": 80.48, "gamma": 82.96}, "sites": [["Na", "2i", 0.0354, 0.1299, 0.1555], ["Sr", "2i", 0.4888, 0.769, 0.857], ["P", "2i", 0.1032, 0.6186, 0.2232], ["P", "2i", 0.2975, 0.8356, 0.4442], ["P", "2i", 0.3342, 0.2886, 0.7715], ["O", "2i", 0.1315, 0.3539, 0.6992], ["O", "2i", 0.147, 0.7642, 0.0726], ["O", "2i", 0.1615, 0.4152, 0.2], ["O", "2i", 0.1894, 0.6683, 0.3918], ["O", "2i", 0.2462, 0.8437, 0.6377], ["O", "2i", 0.2699, 0.0087, 0.3228], ["O", "2i", 0.3196, 0.1148, 0.8983], ["O", "2i", 0.416, 0.4436, 0.8423], ["O", "2i", 0.4683, 0.2444, 0.5868]], "relaxed_in": "r²SCAN", "starting_structure": "a calculated one from the Materials Project"}, "ground_state": {"method": "r²SCAN", "program": "dft", "energy_above_hull_meV_per_atom": 0, "magnetic_order": "none"}, "run_times": {"this_property": ["HSE06 single point (28 atoms, 8 k-points): 20 s on 16 vCPUs (Intel Xeon).", "HSE06 DFPT permittivity and Born charges with their ground state (28 atoms, 8 k-points, further k-points of its own for the field's response): 52 s on 16 vCPUs (AMD EPYC).", "Together these used 19 vCPU-minutes."]}}